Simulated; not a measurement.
{"formula": "SrSiO3", "space_group": "Pm-3m", "property": "large polarons", "method": {"name": "r²SCAN, by Fröhlich's model and Feynman's solution of it, from the band masses, the Born charges and the vibrations at Γ", "program": "dft", "known_error": "In our tests on six simple semiconductors and halides, the electrons' coupling lay within 20% of the value that follows from measurements in five (listed by Devreese, arXiv:cond-mat/0004497) and was half of it in CuCl (whose measured phonon we took from memory), and holes, edges of d or f bands and compounds of Pb, Bi or Po weren't tested."}, "notes": ["Masses are in electron masses, at the polar phonons' energy from each band edge, and α is the Fröhlich coupling. The model leaves out short-range forces, which can trap a carrier whatever its α.", "The remaining notes are on the crystal's structure and ground state.", "The gap in r²SCAN is typically 20 to 30% too narrow, by our tests."], "caution": "Some of these results are doubtful; see the notes after them.", "structure": {"cell": {"a": 3.658}, "sites": [["Sr", "1a", 0, 0, 0], ["Si", "1b", 0.5, 0.5, 0.5], ["O", "3c", 0, 0.5, 0.5]], "relaxed_in": "r²SCAN", "starting_structure": "a guess, made by putting other elements into a known structure and scaling its cell"}, "values": {"electron_frohlich_coupling": 1.57, "electron_polaron_binding_meV": 151, "electron_polaron_mass_m_e": 0.46, "hole_frohlich_coupling": 3.14, "hole_polaron_binding_meV": 309, "hole_polaron_mass_m_e": 3.1, "mean_longitudinal_polar_phonon_meV": 94}, "ground_state": {"method": "r²SCAN", "program": "dft", "energy_above_hull_meV_per_atom": 278, "magnetic_order": "none"}, "notes_on_the_results": {"notes": ["ε∞ is 3.67 and ε₀ is 20.6, and 1/ε∞ − 1/ε₀, as a mean over directions, is 0.224. The longitudinal polar modes that screen most lie at about 97 meV.", "Electrons, at Γ: the conductivity mass is 0.34, and α uses ⟨√m⟩² = 0.34. Summed over the polar modes, α is 1.57, and with a mean phonon of 94 meV the length √(ħ/2mω) is 10.9 Å. The polaron is bound by 151 meV, and its mass is 0.46.", "Holes, at R: the conductivity mass is 1.6, and α uses ⟨√m⟩² = 1.4, over 3 bands. Summed over the polar modes, α is 3.14, and with a mean phonon of 94 meV the length √(ħ/2mω) is 5.5 Å. The polaron is bound by 309 meV, and its mass is 3.1. The bands' mixing, which is left out, would make the polaron heavier. By direction and band, the masses run from about 0.64 to 7.8 or more, so one mass stands for them only roughly. So heavy a carrier, with so short a length, may really be a small polaron, which this model doesn't describe.", "The remaining notes are on the crystal's structure and ground state.", "The crystal's relaxation began in space group Pnma with 20 atoms in the primitive cell, and ended within 0.03 Å of the higher symmetry of space group Pm-3m.", "The crystal lies 278 meV per atom above another structure of this formula, a measured one (COD 2006166) in space group C2/c."]}, "run_times": {"this_property": ["r²SCAN DFPT Γ-point phonons, permittivity and Born charges with their ground state (5 atoms, 256 k-points, further k-points of its own for the field's response): 24 s on 4 vCPUs (Intel Xeon).", "r²SCAN single point with band energies, 2 runs (5 atoms, 256 k-points, bands at 35 k-points): 7 s each on 4 vCPUs (Intel Xeon).", "Together these used 2.5 vCPU-minutes."]}}